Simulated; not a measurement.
{"material": "Au₅Sn on GaN(0001)", "family": "contacts to nitride semiconductors", "design": {"semiconductor": "GaN", "face": "(0001)", "contact": "Au5Sn"}, "name": "Au₅Sn on GaN(0001)", "semiconductor": "GaN", "semiconductor_face": "(0001)", "contact": "Au5Sn", "contact_structure": "relaxed from COD 1510571", "contact_space_group": "R32", "spin": "none, so any magnetic order is left out", "terminating_element": null, "segregated_element": null, "method": "Periodic cells of alternating semiconductor and contact, each with two interfaces and its own orientation of the contact, which takes the strain. The learned potential PET-MAD chose each cell's endings and arrangement. Our DFT code then relaxed all but the semiconductor's middle in r²SCAN (PAW, 480 eV). A barrier joins r²SCAN's Fermi level to the bulk's HSE06 band edges through the electrostatic potential in that middle, with spin–orbit coupling in the valence edge. It is the named face's, and the interface energy is the mean of that face's and the opposite one's. The interface energy is against the bulk semiconductor and the strained contact, whose strain energy is the learned potential's, at the chemical potentials given, which are in the middle of any range that is left free, and against the pure element for any added atoms. That with no reservoir has each cell at the potentials that favour it least, of those that the two crystals allow. A relaxation has settled once its forces are under 0.12 eV/Å and the next step promises under 0.03 eV, or once they are under 0.35 eV/Å and two steps have gained under 0.03 eV.", "check_against_measurements": {"summary": "This method failed its comparison with measurements on such contacts. Against published electron barriers of 13 contacts on GaN and AlN, it was 1.16 eV off (root mean square), though studies of n-type and p-type layers differ by more than that among themselves. Within one study, the difference between two contacts was 1.00 eV off, which is worse than the 0.42 eV of predicting none. AlGaN₂, BN, most compounds and interface energies are unchecked. That comparison came before the search was made to favour stoichiometric faces, and a rerun of most of its cases was still worse than predicting none. The calculated gaps of GaN and AlN are 3.15 and 5.61 eV, against a measured 3.43 (Liu et al., MRS Proceedings) and 6.02 (Physical Review B 82, 075208, 2010). So these values are this method's, and aren't known to be a real contact's.", "properties": {}}, "notes": ["on this polar face the barrier is rough, as the potential's slope in the semiconductor's middle is followed in a straight line to the face", "every interface is clean and at 0 K; the search lets the outer 3 to 4 Å of each crystal mix, which for a reactive metal can take up most or all of the contact, as that may be only 11 Å thick", "the search is short and can miss the lowest arrangement, and the barriers have no image lowering or band bending", "the k-mesh is shifted to leave out the zone's centre, so states at a band's very edge aren't sampled; a negative barrier means that the Fermi level lies in the band, and its size is rough", "VASP supplied the band edges' small steps from the k-mesh to the true extrema, and the spin–orbit shift", "in choosing the cells, any more or less N than a stoichiometric face has was priced at whichever end of the semiconductor's range of chemical potentials favours it least", "the search could add or remove outer atoms, so the element that meets the contact needn't be the one that usually ends this face"], "caution": "Some of these results are doubtful; see the notes after them.", "electron_barrier_eV": 0.79, "hole_barrier_eV": 2.36, "hse06_band_gap_eV": 3.15, "interface_energy_J_per_m2": 0.81, "interface_energy_with_no_reservoir_J_per_m2": 0.83, "values_are": "means over the cells", "cells_without_a_result": 0, "barrier_standard_error_eV": 0.16, "barrier_standard_error_is": "from the 0.27 eV by which such a contact's cells usually scatter", "chemical_potentials_against_the_elements_eV": {"Ga": -0.65, "N": -0.65, "Au": -0.02, "Sn": -0.09}, "cells": [{"contact_face": "(0001)", "contact_strains_percent": [-5.0, -5.0], "area_angstrom2": 61.6, "formula": "Au50Ga63N63Sn12", "electron_barrier_eV": 0.65, "hole_barrier_eV": 2.5, "interface_energy_J_per_m2": 0.72, "rough_electron_barrier_at_the_opposite_face_eV": 1.43, "k_mesh": [4, 4, 1], "largest_force_eV_per_angstrom": 0.06, "relaxation_settled": true, "thickest_mixed_layer_angstrom": 0.0, "contact_atoms": 62, "contact_atoms_over_3.6_angstrom_from_the_semiconductors": 48, "structure_from_the_learned_potential": {"lattice_angstrom": [[-1.594, 8.284, 0.0], [-6.377, -5.523, 0.0], [0.305, -3.425, 43.138]], "species": ["Au", "Au", "Au", "Au", "Au", "Au", "Au", "Au", "Au", "Au", "Au", "Sn", "Au", "Sn", "Au", "Sn", "Sn", "N", "N", "N", "N", "N", "N", "N", "Ga", "Ga", "Ga", "Ga", "Ga", "Ga", "Ga", "N", "N", "N", "N", "N", "N", "N", "Ga", "Ga", "Ga", "Ga", "Ga", "Ga", "Ga", "N", "N", "N", "N", "N", "N", "N", "Ga", "Ga", "Ga", "Ga", "Ga", "Ga", "Ga", "N", "N", "N", "N", "N", "N", "N", "Ga", "Ga", "Ga", "Ga", "Ga", "Ga", "Ga", "N", "N", "N", "N", "N", "N", "N", "Ga", "Ga", "Ga", "Ga", "Ga", "Ga", "Ga", "N", "N", "N", "N", "N", "N", "N", "Ga", "Ga", "Ga", "Ga", "Ga", "Ga", "Ga", "N", "N", "N", "N", "N", "N", "N", "Ga", "Ga", "Ga", "Ga", "Ga", "Ga", "Ga", "N", "N", "N", "N", "N", "N", "N", "Ga", "Ga", "Ga", "Ga", "Ga", "Ga", "Ga", "N", "N", "N", "N", "N", "N", "N", "Ga", "Ga", "Ga", "Ga", "Ga", "Ga", "Ga", "Au", "Au", "Au", "Au", "Au", "Au", "Au", "Sn", "Sn", "Au", "Au", "Au", "Au", "Au", "Au", "Au", "Au", "Au", "Au", "Au", "Au", "Sn", "Sn", "Sn", "Au", "Au", "Au", "Au", "Au", "Au", "Au", "Au", "Au", "Au", "Au", "Au", "Au", "Au", "Au", "Sn", "Sn", "Sn", "Au", "Au", "Au"], "cartesian_positions_angstrom": [[-1.16, 4.956, -16.794], [-1.543, 7.879, -16.507], [-4.877, -1.329, -15.478], [-0.5, 2.328, -15.99], [-3.812, 6.04, -16.153], [-3.103, 3.441, -15.119], [-5.307, 1.487, -15.315], [-2.619, 0.498, -15.501], [-5.93, 4.199, -15.274], [-1.632, 6.087, -14.296], [-4.965, -2.755, -12.884], [-1.52, 2.69, -12.903], [-2.972, 0.142, -12.865], [-7.859, 2.888, -12.85], [-4.793, 2.809, -12.857], [-5.844, -0.067, -12.829], [-3.788, 5.58, -12.811], [-1.598, 2.766, -10.709], [-6.34, -0.002, -10.703], [-7.956, 2.747, -10.674], [-3.222, 5.521, -10.706], [-4.78, 2.766, -10.663], [-3.17, 0.004, -10.662], [-4.799, -2.763, -10.643], [-1.594, 4.615, -10.11], [-6.379, -3.679, -10.037], [-6.355, 1.838, -10.049], [-3.192, 1.845, -10.064], [-1.59, -0.919, -10.051], [-4.75, -0.934, -10.024], [-4.809, 4.586, -10.021], [-1.592, 4.609, -8.143], [-6.382, -3.683, -8.093], [-6.375, 1.839, -8.1], [-3.185, 1.844, -8.104], [-1.588, -0.925, -8.102], [-4.776, -0.919, -8.082], [-4.783, 4.6, -8.079], [-1.598, 2.771, -7.468], [-4.784, -2.761, -7.449], [-6.378, -0.001, -7.464], [-6.374, -5.524, -7.456], [-3.183, 5.521, -7.464], [-3.179, 0.006, -7.457], [-4.778, 2.755, -7.453], [-4.782, -2.762, -5.502], [-6.379, -0.001, -5.514], [-3.185, 0.0, -5.507], [-4.781, 2.759, -5.504], [0.003, -0.0, -5.508], [-1.594, 2.766, -5.517], [-3.185, 5.522, -5.513], [-6.378, -3.68, -4.869], [-1.592, 4.603, -4.867], [-4.782, -0.918, -4.869], [-6.375, 1.84, -4.868], [-1.592, -0.92, -4.868], [-3.185, 1.842, -4.868], [-4.78, 4.602, -4.869], [-6.377, -3.682, -2.917], [-1.594, 4.602, -2.917], [-4.783, -0.92, -2.917], [-6.377, 1.841, -2.917], [-1.594, -0.92, -2.917], [-3.188, 1.841, -2.917], [-4.783, 4.602, -2.917], [-4.783, -2.761, -2.277], [-6.377, 0.0, -2.277], [-3.188, 0.0, -2.277], [-4.783, 2.761, -2.277], [0.0, 0.0, -2.277], [-1.594, 2.761, -2.277], [-3.188, 5.522, -2.277], [-4.783, -2.761, -0.32], [-6.377, 0.0, -0.32], [-3.188, 0.0, -0.32], [-4.783, 2.761, -0.32], [0.0, 0.0, -0.32], [-1.594, 2.761, -0.32], [-3.188, 5.522, -0.32], [-6.377, -3.682, 0.32], [-1.594, 4.602, 0.32], [-4.783, -0.92, 0.32], [-6.377, 1.841, 0.32], [-1.594, -0.92, 0.32], [-3.188, 1.841, 0.32], [-4.783, 4.602, 0.32], [-6.377, -3.682, 2.277], [-1.594, 4.602, 2.277], [-4.783, -0.92, 2.277], [-6.377, 1.841, 2.277], [-1.594, -0.92, 2.277], [-3.188, 1.841, 2.277], [-4.783, 4.602, 2.277], [-4.783, -2.761, 2.917], [-6.377, 0.0, 2.917], [-3.188, 0.0, 2.917], [-4.783, 2.761, 2.917], [0.0, 0.0, 2.917], [-1.594, 2.761, 2.917], [-3.188, 5.522, 2.917], [-4.784, -2.763, 4.878], [-6.382, -0.005, 4.879], [-3.19, -0.0, 4.878], [-4.78, 2.759, 4.879], [-0.003, 0.004, 4.88], [-1.596, 2.76, 4.88], [-3.189, 5.521, 4.878], [-6.379, -3.677, 5.507], [-1.599, 4.598, 5.507], [-4.783, -0.922, 5.499], [-6.378, 1.84, 5.491], [-1.596, -0.922, 5.499], [-3.185, 1.839, 5.506], [-4.783, 4.602, 5.499], [-6.378, 1.84, 7.452], [-4.785, 4.602, 7.465], [-4.785, -0.924, 7.465], [-1.598, -0.923, 7.466], [-1.605, 4.594, 7.481], [-6.381, -3.672, 7.48], [-3.181, 1.837, 7.481], [-6.382, -0.001, 8.065], [-4.784, 2.76, 8.065], [-6.378, -5.521, 8.062], [-3.193, -0.008, 8.084], [-3.197, 5.525, 8.089], [-4.777, -2.76, 8.09], [-1.596, 2.761, 8.118], [-6.39, -0.001, 10.024], [-4.781, 2.753, 10.026], [-6.376, -5.516, 10.02], [-3.209, 5.532, 10.07], [-3.199, -0.021, 10.062], [-4.765, -2.758, 10.069], [-1.598, 2.76, 10.136], [-1.582, -0.905, 10.691], [-4.81, -0.915, 10.704], [-4.78, 4.574, 10.714], [-3.212, 1.82, 10.701], [-6.38, 1.841, 10.651], [-1.604, 4.631, 10.704], [-6.353, -3.691, 10.704], [-1.208, -0.336, 13.155], [-5.51, -0.903, 13.168], [-4.475, 3.942, 13.198], [-1.923, 5.274, 13.153], [-3.644, 1.206, 13.139], [-5.628, -3.787, 13.148], [-6.388, 1.813, 13.172], [-3.189, -1.849, 14.178], [-1.598, 2.743, 13.914], [-7.022, 4.295, 15.988], [-6.525, 1.505, 15.944], [-2.79, 7.988, 16.048], [-4.413, 3.371, 16.044], [-3.87, 0.577, 15.946], [-2.288, 5.209, 16.048], [-4.914, 6.112, 16.914], [-5.987, -1.227, 16.014], [-1.765, 2.466, 16.605], [-2.0, 3.791, 19.256], [-3.502, -0.995, 19.57], [-6.579, 2.879, 18.508], [-4.662, 4.521, 19.757], [-6.138, 0.135, 19.176], [-1.353, 0.919, 19.002], [-5.657, -2.596, 18.576], [-2.479, 6.475, 18.602], [-3.972, 1.808, 18.572], [-5.766, 4.138, 22.311], [-0.938, 5.131, 21.694], [-2.505, 0.479, 21.766], [-0.301, 2.343, 21.268], [-3.592, 6.087, 22.339], [-5.162, 1.423, 21.761], [-4.677, -1.345, 22.265], [-1.424, 7.815, 21.117], [-3.044, 3.274, 21.996], [-3.523, 4.366, 24.701], [-5.07, -0.325, 25.236], [-0.208, 0.553, 23.731], [-4.616, -3.104, 25.23], [-1.316, 6.153, 24.314], [-3.001, 1.444, 24.336], [-0.654, 3.35, 23.947], [-2.339, -1.138, 25.289], [-5.622, 2.415, 24.837]]}, "structure_relaxed_in_r2scan": {"lattice_angstrom": [[-1.594, 8.284, 0.0], [-6.377, -5.523, 0.0], [0.217, -3.409, 43.324]], "species": ["Au", "Au", "Au", "Au", "Au", "Au", "Au", "Au", "Au", "Au", "Au", "Sn", "Au", "Sn", "Au", "Sn", "Sn", "N", "N", "N", "N", "N", "N", "N", "Ga", "Ga", "Ga", "Ga", "Ga", "Ga", "Ga", "N", "N", "N", "N", "N", "N", "N", "Ga", "Ga", "Ga", "Ga", "Ga", "Ga", "Ga", "N", "N", "N", "N", "N", "N", "N", "Ga", "Ga", "Ga", "Ga", "Ga", "Ga", "Ga", "N", "N", "N", "N", "N", "N", "N", "Ga", "Ga", "Ga", "Ga", "Ga", "Ga", "Ga", "N", "N", "N", "N", "N", "N", "N", "Ga", "Ga", "Ga", "Ga", "Ga", "Ga", "Ga", "N", "N", "N", "N", "N", "N", "N", "Ga", "Ga", "Ga", "Ga", "Ga", "Ga", "Ga", "N", "N", "N", "N", "N", "N", "N", "Ga", "Ga", "Ga", "Ga", "Ga", "Ga", "Ga", "N", "N", "N", "N", "N", "N", "N", "Ga", "Ga", "Ga", "Ga", "Ga", "Ga", "Ga", "N", "N", "N", "N", "N", "N", "N", "Ga", "Ga", "Ga", "Ga", "Ga", "Ga", "Ga", "Au", "Au", "Au", "Au", "Au", "Au", "Au", "Sn", "Sn", "Au", "Au", "Au", "Au", "Au", "Au", "Au", "Au", "Au", "Au", "Au", "Au", "Sn", "Sn", "Sn", "Au", "Au", "Au", "Au", "Au", "Au", "Au", "Au", "Au", "Au", "Au", "Au", "Au", "Au", "Au", "Sn", "Sn", "Sn", "Au", "Au", "Au"], "cartesian_positions_angstrom": [[-1.176, 4.955, -16.846], [-1.507, 7.891, -16.593], [-4.745, -1.311, -15.409], [-0.38, 2.388, -16.002], [-3.809, 6.012, -16.454], [-3.046, 3.575, -14.902], [-5.158, 1.507, -15.29], [-2.404, 0.39, -15.384], [-5.85, 4.201, -15.268], [-1.692, 6.185, -14.386], [-4.941, -2.614, -12.879], [-1.473, 2.578, -12.896], [-2.969, 0.088, -12.795], [-7.77, 2.909, -12.837], [-4.869, 2.734, -12.834], [-5.959, -0.047, -12.861], [-3.767, 5.599, -12.818], [-1.603, 2.75, -10.712], [-6.356, 0.002, -10.712], [-7.962, 2.738, -10.669], [-3.225, 5.513, -10.71], [-4.791, 2.762, -10.645], [-3.188, -0.002, -10.616], [-4.806, -2.768, -10.627], [-1.602, 4.603, -10.121], [-6.383, -3.687, -10.034], [-6.364, 1.832, -10.038], [-3.203, 1.841, -10.062], [-1.598, -0.925, -10.052], [-4.772, -0.939, -10.031], [-4.817, 4.586, -10.03], [-1.597, 4.602, -8.142], [-6.388, -3.689, -8.083], [-6.38, 1.833, -8.085], [-3.19, 1.843, -8.093], [-1.593, -0.93, -8.093], [-4.787, -0.922, -8.076], [-4.788, 4.598, -8.077], [-1.602, 2.767, -7.47], [-4.789, -2.764, -7.455], [-6.386, -0.007, -7.464], [-6.381, -5.531, -7.456], [-3.186, 5.515, -7.468], [-3.187, 0.0, -7.464], [-4.784, 2.754, -7.455], [-4.785, -2.764, -5.5], [-6.382, -0.004, -5.507], [-3.188, -0.002, -5.505], [-4.785, 2.757, -5.5], [-0.002, -0.002, -5.502], [-1.596, 2.764, -5.51], [-3.188, 5.518, -5.51], [-6.381, -3.682, -4.873], [-1.596, 4.6, -4.87], [-4.784, -0.921, -4.875], [-6.379, 1.838, -4.872], [-1.596, -0.924, -4.874], [-3.188, 1.839, -4.874], [-4.783, 4.6, -4.874], [-6.377, -3.682, -2.917], [-1.594, 4.602, -2.917], [-4.783, -0.92, -2.917], [-6.377, 1.841, -2.917], [-1.594, -0.92, -2.917], [-3.188, 1.841, -2.917], [-4.783, 4.602, -2.917], [-4.783, -2.761, -2.277], [-6.377, 0.0, -2.277], [-3.188, 0.0, -2.277], [-4.783, 2.761, -2.277], [0.0, 0.0, -2.277], [-1.594, 2.761, -2.277], [-3.188, 5.522, -2.277], [-4.783, -2.761, -0.32], [-6.377, 0.0, -0.32], [-3.188, 0.0, -0.32], [-4.783, 2.761, -0.32], [0.0, 0.0, -0.32], [-1.594, 2.761, -0.32], [-3.188, 5.522, -0.32], [-6.377, -3.682, 0.32], [-1.594, 4.602, 0.32], [-4.783, -0.92, 0.32], [-6.377, 1.841, 0.32], [-1.594, -0.92, 0.32], [-3.188, 1.841, 0.32], [-4.783, 4.602, 0.32], [-6.377, -3.682, 2.277], [-1.594, 4.602, 2.277], [-4.783, -0.92, 2.277], [-6.377, 1.841, 2.277], [-1.594, -0.92, 2.277], [-3.188, 1.841, 2.277], [-4.783, 4.602, 2.277], [-4.783, -2.761, 2.917], [-6.377, 0.0, 2.917], [-3.188, 0.0, 2.917], [-4.783, 2.761, 2.917], [0.0, 0.0, 2.917], [-1.594, 2.761, 2.917], [-3.188, 5.522, 2.917], [-4.779, -2.756, 4.873], [-6.376, 0.002, 4.875], [-3.184, 0.007, 4.873], [-4.773, 2.765, 4.875], [0.003, 0.01, 4.875], [-1.59, 2.767, 4.874], [-3.183, 5.528, 4.873], [-6.374, -3.67, 5.506], [-1.594, 4.604, 5.508], [-4.776, -0.915, 5.499], [-6.372, 1.847, 5.492], [-1.591, -0.915, 5.5], [-3.178, 1.845, 5.509], [-4.778, 4.609, 5.499], [-6.366, 1.852, 7.444], [-4.774, 4.614, 7.454], [-4.772, -0.91, 7.455], [-1.589, -0.909, 7.456], [-1.595, 4.607, 7.472], [-6.371, -3.659, 7.469], [-3.168, 1.848, 7.474], [-6.369, 0.011, 8.069], [-4.77, 2.771, 8.073], [-6.366, -5.509, 8.068], [-3.181, 0.004, 8.1], [-3.188, 5.54, 8.094], [-4.766, -2.748, 8.092], [-1.583, 2.773, 8.126], [-6.367, 0.017, 10.016], [-4.759, 2.771, 10.02], [-6.354, -5.501, 10.011], [-3.192, 5.555, 10.059], [-3.18, 0.001, 10.069], [-4.748, -2.741, 10.055], [-1.574, 2.781, 10.128], [-1.561, -0.885, 10.714], [-4.788, -0.905, 10.711], [-4.764, 4.595, 10.72], [-3.188, 1.846, 10.719], [-6.358, 1.859, 10.661], [-1.582, 4.651, 10.704], [-6.331, -3.68, 10.717], [-1.164, -0.276, 13.145], [-5.439, -0.762, 13.157], [-4.425, 4.074, 13.192], [-1.861, 5.382, 13.109], [-3.554, 1.409, 13.175], [-5.596, -3.716, 13.135], [-6.322, 1.924, 13.148], [-3.162, -1.73, 14.183], [-1.485, 2.906, 13.995], [-7.111, 4.222, 15.987], [-6.608, 1.422, 15.886], [-2.855, 7.888, 16.058], [-4.51, 3.299, 15.988], [-3.942, 0.522, 15.905], [-2.368, 5.095, 16.043], [-5.0, 6.027, 16.88], [-6.058, -1.287, 16.132], [-1.832, 2.359, 16.637], [-1.988, 3.673, 19.436], [-3.543, -0.987, 19.494], [-6.68, 2.767, 18.482], [-4.678, 4.454, 19.624], [-6.187, 0.098, 19.279], [-1.383, 0.828, 19.029], [-5.684, -2.683, 18.669], [-2.541, 6.319, 18.622], [-4.027, 1.803, 18.513], [-5.745, 4.036, 22.133], [-0.979, 5.065, 21.91], [-2.541, 0.377, 21.77], [-0.303, 2.285, 21.356], [-3.641, 5.952, 22.177], [-5.19, 1.32, 21.704], [-4.696, -1.434, 22.302], [-1.492, 7.725, 21.233], [-3.033, 3.126, 22.22], [-3.581, 4.579, 24.703], [-5.158, -0.347, 25.361], [-0.043, 0.645, 23.825], [-4.643, -3.203, 25.573], [-1.354, 6.288, 24.545], [-2.919, 1.18, 24.367], [-0.647, 3.338, 24.099], [-2.51, -1.133, 25.852], [-5.416, 2.43, 24.625]]}}, {"contact_face": "(0001)", "contact_strains_percent": [-5.0, -5.0], "area_angstrom2": 61.6, "formula": "Au43Ga63N63Sn11", "electron_barrier_eV": 1.03, "hole_barrier_eV": 2.12, "interface_energy_J_per_m2": 0.74, "rough_electron_barrier_at_the_opposite_face_eV": 1.49, "k_mesh": [4, 4, 1], "largest_force_eV_per_angstrom": 0.072, "relaxation_settled": true, "thickest_mixed_layer_angstrom": 0.0, "contact_atoms": 54, "contact_atoms_over_3.6_angstrom_from_the_semiconductors": 38, "structure_from_the_learned_potential": {"lattice_angstrom": [[-1.594, -8.284, 0.0], [6.377, -5.523, 0.0], [0.667, -2.867, 40.988]], "species": ["Au", "Au", "Au", "Au", "Au", "Au", "Au", "Au", "Au", "Au", "Au", "Au", "Au", "Sn", "Sn", "Sn", "Sn", "Sn", "N", "N", "N", "N", "N", "N", "N", "Ga", "Ga", "Ga", "Ga", "Ga", "Ga", "Ga", "N", "N", "N", "N", "N", "N", "N", "Ga", "Ga", "Ga", "Ga", "Ga", "Ga", "Ga", "N", "N", "N", "N", "N", "N", "N", "Ga", "Ga", "Ga", "Ga", "Ga", "Ga", "Ga", "N", "N", "N", "N", "N", "N", "N", "Ga", "Ga", "Ga", "Ga", "Ga", "Ga", "Ga", "N", "N", "N", "N", "N", "N", "N", "Ga", "Ga", "Ga", "Ga", "Ga", "Ga", "Ga", "N", "N", "N", "N", "N", "N", "N", "Ga", "Ga", "Ga", "Ga", "Ga", "Ga", "Ga", "N", "N", "N", "N", "N", "N", "N", "Ga", "Ga", "Ga", "Ga", "Ga", "Ga", "Ga", "N", "N", "N", "N", "N", "N", "N", "Ga", "Ga", "Ga", "Ga", "Ga", "Ga", "Ga", "N", "N", "N", "N", "N", "N", "N", "Ga", "Ga", "Ga", "Ga", "Ga", "Ga", "Ga", "Au", "Au", "Au", "Au", "Au", "Au", "Au", "Au", "Au", "Au", "Au", "Au", "Au", "Au", "Au", "Sn", "Sn", "Sn", "Au", "Au", "Au", "Au", "Au", "Au", "Au", "Au", "Au", "Au", "Au", "Au", "Sn", "Sn", "Sn", "Au", "Au", "Au"], "cartesian_positions_angstrom": [[1.261, -1.385, -16.646], [2.324, -8.721, -16.758], [2.817, -5.992, -16.464], [4.453, -10.655, -16.415], [3.385, -3.26, -16.714], [4.985, -7.831, -16.4], [0.712, -4.201, -16.369], [5.486, -5.08, -16.288], [0.15, -6.99, -15.703], [1.474, -9.957, -14.387], [2.382, -7.423, -14.055], [0.15, -0.899, -14.032], [-0.533, -4.952, -13.884], [3.381, -11.185, -12.915], [4.738, -8.185, -12.916], [1.428, -3.123, -12.875], [3.382, -5.329, -12.826], [0.036, -7.403, -12.299], [4.779, -8.271, -10.749], [3.195, -11.02, -10.726], [1.483, -8.23, -10.694], [1.567, -2.797, -10.714], [3.231, -5.517, -10.68], [-1.494, -8.218, -10.674], [0.015, -5.641, -10.668], [3.122, -9.15, -10.151], [4.875, -6.412, -10.105], [-0.026, -3.77, -10.111], [3.196, -3.664, -10.054], [1.634, -6.431, -9.973], [4.77, -11.945, -9.964], [-0.011, -9.25, -9.984], [3.177, -9.191, -8.167], [4.805, -6.44, -8.139], [3.192, -3.676, -8.112], [-0.008, -3.697, -8.144], [1.618, -6.435, -8.046], [0.003, -9.228, -8.055], [4.767, -11.954, -8.04], [0.004, -5.518, -7.445], [4.779, -8.285, -7.501], [1.602, -8.289, -7.452], [3.221, -5.517, -7.455], [3.175, -11.015, -7.455], [-1.592, -8.287, -7.444], [1.581, -2.786, -7.454], [3.183, -11.034, -5.508], [1.599, -8.285, -5.505], [0.001, -5.52, -5.5], [4.782, -8.284, -5.538], [3.201, -5.52, -5.508], [1.591, -2.771, -5.509], [0.001, -0.003, -5.5], [3.19, -3.68, -4.864], [0.004, -9.208, -4.868], [4.78, -11.963, -4.869], [3.193, -9.198, -4.865], [1.6, -6.44, -4.869], [-0.005, -3.68, -4.866], [4.787, -6.448, -4.867], [3.188, -3.682, -2.917], [0.0, -9.204, -2.917], [4.783, -11.965, -2.917], [3.188, -9.204, -2.917], [1.594, -6.443, -2.917], [0.0, -3.682, -2.917], [4.783, -6.443, -2.917], [3.188, -11.045, -2.277], [1.594, -8.284, -2.277], [0.0, -5.522, -2.277], [4.783, -8.284, -2.277], [3.188, -5.522, -2.277], [1.594, -2.761, -2.277], [0.0, 0.0, -2.277], [3.188, -11.045, -0.32], [1.594, -8.284, -0.32], [0.0, -5.522, -0.32], [4.783, -8.284, -0.32], [3.188, -5.522, -0.32], [1.594, -2.761, -0.32], [0.0, 0.0, -0.32], [3.188, -3.682, 0.32], [0.0, -9.204, 0.32], [4.783, -11.965, 0.32], [3.188, -9.204, 0.32], [1.594, -6.443, 0.32], [0.0, -3.682, 0.32], [4.783, -6.443, 0.32], [3.188, -3.682, 2.277], [0.0, -9.204, 2.277], [4.783, -11.965, 2.277], [3.188, -9.204, 2.277], [1.594, -6.443, 2.277], [0.0, -3.682, 2.277], [4.783, -6.443, 2.277], [3.188, -11.045, 2.917], [1.594, -8.284, 2.917], [0.0, -5.522, 2.917], [4.783, -8.284, 2.917], [3.188, -5.522, 2.917], [1.594, -2.761, 2.917], [0.0, 0.0, 2.917], [3.187, -11.045, 4.878], [1.594, -8.284, 4.878], [-0.001, -5.522, 4.878], [4.782, -8.285, 4.877], [3.187, -5.523, 4.878], [1.594, -2.762, 4.878], [-0.001, -0.0, 4.88], [3.188, -3.682, 5.502], [0.001, -9.205, 5.501], [4.782, -11.964, 5.502], [3.188, -9.204, 5.502], [1.593, -6.443, 5.502], [0.0, -3.681, 5.502], [4.781, -6.444, 5.501], [3.187, -9.205, 7.468], [1.591, -6.443, 7.47], [-0.001, -3.682, 7.47], [4.778, -6.447, 7.469], [0.001, -9.207, 7.469], [3.186, -3.682, 7.471], [4.78, -11.962, 7.47], [4.781, -13.807, 8.067], [3.184, -5.522, 8.082], [-0.0, -5.521, 8.086], [1.592, -2.763, 8.086], [1.596, -8.283, 8.085], [3.183, -11.041, 8.088], [4.78, -8.289, 8.086], [-0.003, -0.002, 10.035], [1.594, -8.283, 10.054], [3.182, -5.525, 10.057], [3.181, -11.042, 10.061], [4.781, -8.29, 10.058], [-0.004, -5.521, 10.063], [1.593, -2.764, 10.064], [4.782, -6.445, 10.673], [4.775, -11.97, 10.677], [-0.003, -9.199, 10.682], [3.186, -3.683, 10.718], [1.592, -6.444, 10.719], [-0.003, -3.682, 10.732], [3.184, -9.201, 10.746], [2.72, -7.504, 13.058], [4.834, -9.375, 13.082], [2.178, -10.253, 13.093], [0.63, -5.687, 13.138], [1.071, -2.919, 13.142], [0.041, -8.459, 13.157], [3.254, -4.687, 13.158], [5.336, -6.581, 13.182], [4.338, -12.113, 13.195], [0.638, -10.113, 15.756], [3.639, -6.192, 15.728], [-0.866, -5.228, 15.76], [1.032, -7.301, 15.737], [2.893, -11.803, 15.802], [-0.51, -2.42, 15.79], [3.259, -9.002, 16.219], [1.666, -4.425, 16.556], [-1.507, -8.093, 16.516], [2.735, -11.858, 18.739], [5.912, -8.168, 18.723], [1.123, -7.253, 18.697], [1.661, -4.521, 19.278], [3.253, -9.1, 18.927], [4.85, -13.72, 19.224], [0.594, -10.052, 18.724], [3.775, -6.356, 18.672], [5.384, -10.956, 18.731], [-1.771, -9.549, 21.929], [1.418, -5.883, 21.895], [3.001, -10.521, 21.483], [0.365, -11.321, 21.859], [3.525, -7.788, 21.938], [-1.249, -6.734, 22.061], [2.481, -13.338, 21.216], [-0.692, -4.009, 21.244], [0.852, -8.581, 21.235]]}, "structure_relaxed_in_r2scan": {"lattice_angstrom": [[-1.594, -8.284, 0.0], [6.377, -5.523, 0.0], [0.854, -2.974, 40.984]], "species": ["Au", "Au", "Au", "Au", "Au", "Au", "Au", "Au", "Au", "Au", "Au", "Au", "Au", "Sn", "Sn", "Sn", "Sn", "Sn", "N", "N", "N", "N", "N", "N", "N", "Ga", "Ga", "Ga", "Ga", "Ga", "Ga", "Ga", "N", "N", "N", "N", "N", "N", "N", "Ga", "Ga", "Ga", "Ga", "Ga", "Ga", "Ga", "N", "N", "N", "N", "N", "N", "N", "Ga", "Ga", "Ga", "Ga", "Ga", "Ga", "Ga", "N", "N", "N", "N", "N", "N", "N", "Ga", "Ga", "Ga", "Ga", "Ga", "Ga", "Ga", "N", "N", "N", "N", "N", "N", "N", "Ga", "Ga", "Ga", "Ga", "Ga", "Ga", "Ga", "N", "N", "N", "N", "N", "N", "N", "Ga", "Ga", "Ga", "Ga", "Ga", "Ga", "Ga", "N", "N", "N", "N", "N", "N", "N", "Ga", "Ga", "Ga", "Ga", "Ga", "Ga", "Ga", "N", "N", "N", "N", "N", "N", "N", "Ga", "Ga", "Ga", "Ga", "Ga", "Ga", "Ga", "N", "N", "N", "N", "N", "N", "N", "Ga", "Ga", "Ga", "Ga", "Ga", "Ga", "Ga", "Au", "Au", "Au", "Au", "Au", "Au", "Au", "Au", "Au", "Au", "Au", "Au", "Au", "Au", "Au", "Sn", "Sn", "Sn", "Au", "Au", "Au", "Au", "Au", "Au", "Au", "Au", "Au", "Au", "Au", "Au", "Sn", "Sn", "Sn", "Au", "Au", "Au"], "cartesian_positions_angstrom": [[1.297, -1.302, -16.555], [2.336, -8.607, -16.733], [2.867, -5.856, -16.383], [4.475, -10.519, -16.38], [3.422, -3.136, -16.724], [4.984, -7.714, -16.393], [0.734, -4.062, -16.427], [5.52, -4.972, -16.241], [0.184, -6.848, -15.958], [1.588, -9.952, -14.335], [2.286, -7.334, -14.097], [0.052, -0.945, -14.028], [-0.422, -4.946, -13.925], [3.463, -11.237, -12.892], [4.616, -8.243, -12.944], [1.445, -3.044, -12.886], [3.324, -5.291, -12.83], [0.027, -7.476, -12.304], [4.77, -8.297, -10.749], [3.197, -11.039, -10.708], [1.48, -8.258, -10.675], [1.561, -2.803, -10.707], [3.225, -5.534, -10.67], [-1.502, -8.241, -10.656], [0.01, -5.651, -10.653], [3.12, -9.173, -10.15], [4.864, -6.438, -10.121], [-0.034, -3.785, -10.125], [3.192, -3.681, -10.059], [1.627, -6.448, -9.986], [4.772, -11.961, -9.965], [-0.018, -9.269, -9.975], [3.175, -9.202, -8.151], [4.802, -6.452, -8.135], [3.187, -3.686, -8.104], [-0.01, -3.707, -8.138], [1.615, -6.445, -8.043], [-0.0, -9.238, -8.038], [4.766, -11.967, -8.03], [0.002, -5.528, -7.454], [4.778, -8.296, -7.507], [1.6, -8.297, -7.456], [3.218, -5.53, -7.465], [3.173, -11.027, -7.46], [-1.598, -8.3, -7.448], [1.577, -2.798, -7.457], [3.181, -11.041, -5.503], [1.596, -8.29, -5.499], [0.0, -5.526, -5.498], [4.781, -8.29, -5.531], [3.2, -5.525, -5.506], [1.589, -2.778, -5.502], [-0.001, -0.008, -5.494], [3.188, -3.687, -4.871], [0.001, -9.214, -4.876], [4.779, -11.968, -4.877], [3.191, -9.203, -4.872], [1.599, -6.445, -4.877], [-0.008, -3.687, -4.873], [4.785, -6.454, -4.874], [3.188, -3.682, -2.917], [0.0, -9.204, -2.917], [4.783, -11.965, -2.917], [3.188, -9.204, -2.917], [1.594, -6.443, -2.917], [0.0, -3.682, -2.917], [4.783, -6.443, -2.917], [3.188, -11.045, -2.277], [1.594, -8.284, -2.277], [0.0, -5.522, -2.277], [4.783, -8.284, -2.277], [3.188, -5.522, -2.277], [1.594, -2.761, -2.277], [0.0, 0.0, -2.277], [3.188, -11.045, -0.32], [1.594, -8.284, -0.32], [0.0, -5.522, -0.32], [4.783, -8.284, -0.32], [3.188, -5.522, -0.32], [1.594, -2.761, -0.32], [0.0, 0.0, -0.32], [3.188, -3.682, 0.32], [0.0, -9.204, 0.32], [4.783, -11.965, 0.32], [3.188, -9.204, 0.32], [1.594, -6.443, 0.32], [0.0, -3.682, 0.32], [4.783, -6.443, 0.32], [3.188, -3.682, 2.277], [0.0, -9.204, 2.277], [4.783, -11.965, 2.277], [3.188, -9.204, 2.277], [1.594, -6.443, 2.277], [0.0, -3.682, 2.277], [4.783, -6.443, 2.277], [3.188, -11.045, 2.917], [1.594, -8.284, 2.917], [0.0, -5.522, 2.917], [4.783, -8.284, 2.917], [3.188, -5.522, 2.917], [1.594, -2.761, 2.917], [0.0, 0.0, 2.917], [3.186, -11.043, 4.871], [1.592, -8.281, 4.871], [-0.002, -5.52, 4.872], [4.781, -8.282, 4.871], [3.186, -5.52, 4.872], [1.592, -2.759, 4.871], [-0.002, 0.002, 4.873], [3.186, -3.679, 5.507], [-0.0, -9.202, 5.506], [4.78, -11.961, 5.507], [3.186, -9.202, 5.505], [1.592, -6.44, 5.508], [-0.002, -3.679, 5.507], [4.78, -6.442, 5.506], [3.185, -9.2, 7.457], [1.591, -6.437, 7.464], [-0.002, -3.677, 7.461], [4.778, -6.44, 7.461], [0.0, -9.201, 7.461], [3.183, -3.677, 7.462], [4.778, -11.956, 7.462], [4.781, -13.801, 8.083], [3.184, -5.516, 8.1], [-0.003, -5.516, 8.101], [1.589, -2.758, 8.101], [1.596, -8.279, 8.1], [3.18, -11.036, 8.102], [4.778, -8.285, 8.098], [0.001, 0.01, 10.037], [1.6, -8.276, 10.054], [3.188, -5.511, 10.058], [3.182, -11.031, 10.056], [4.781, -8.279, 10.049], [-0.002, -5.512, 10.061], [1.594, -2.751, 10.062], [4.787, -6.437, 10.692], [4.777, -11.958, 10.7], [0.001, -9.189, 10.701], [3.19, -3.663, 10.753], [1.6, -6.438, 10.738], [-0.005, -3.672, 10.76], [3.194, -9.191, 10.778], [2.763, -7.484, 13.015], [4.876, -9.373, 13.058], [2.224, -10.237, 13.078], [0.653, -5.706, 13.125], [1.102, -2.923, 13.105], [0.073, -8.465, 13.155], [3.267, -4.672, 13.152], [5.373, -6.569, 13.17], [4.36, -12.108, 13.195], [0.602, -10.051, 15.696], [3.638, -6.199, 15.694], [-0.922, -5.24, 15.713], [1.013, -7.249, 15.738], [2.813, -11.797, 15.767], [-0.525, -2.446, 15.738], [3.228, -9.002, 16.264], [1.642, -4.409, 16.583], [-1.544, -8.089, 16.522], [2.765, -11.894, 18.712], [5.958, -8.197, 18.655], [1.171, -7.281, 18.68], [1.684, -4.538, 19.344], [3.292, -9.141, 19.0], [4.878, -13.76, 19.277], [0.618, -10.073, 18.716], [3.796, -6.388, 18.64], [5.408, -11.012, 18.661], [-1.782, -9.554, 21.932], [1.375, -5.82, 21.902], [2.918, -10.561, 21.49], [0.298, -11.313, 21.945], [3.467, -7.796, 22.043], [-1.277, -6.711, 22.089], [2.47, -13.377, 21.17], [-0.787, -4.014, 21.124], [0.846, -8.55, 21.203]]}}, {"contact_face": "(01-12)", "contact_strains_percent": [-2.8, -6.7], "area_angstrom2": 52.8, "formula": "Au36Ga54N54Sn8", "electron_barrier_eV": 0.69, "hole_barrier_eV": 2.46, "interface_energy_J_per_m2": 0.98, "rough_electron_barrier_at_the_opposite_face_eV": 1.91, "k_mesh": [6, 4, 1], "largest_force_eV_per_angstrom": 0.101, "relaxation_settled": true, "thickest_mixed_layer_angstrom": 0.0, "contact_atoms": 44, "contact_atoms_over_3.6_angstrom_from_the_semiconductors": 32, "structure_from_the_learned_potential": {"lattice_angstrom": [[0.0, 5.523, 0.0], [-9.565, 0.0, 0.0], [-3.608, -2.043, 39.75]], "species": ["Au", "Au", "Au", "Au", "Au", "Au", "Sn", "Au", "Sn", "Au", "Au", "Au", "N", "N", "N", "N", "N", "N", "Ga", "Ga", "Ga", "Ga", "Ga", "Ga", "N", "N", "N", "N", "N", "N", "Ga", "Ga", "Ga", "Ga", "Ga", "Ga", "N", "N", "N", "N", "N", "N", "Ga", "Ga", "Ga", "Ga", "Ga", "Ga", "N", "N", "N", "N", "N", "N", "Ga", "Ga", "Ga", "Ga", "Ga", "Ga", "N", "N", "N", "N", "N", "N", "Ga", "Ga", "Ga", "Ga", "Ga", "Ga", "N", "N", "N", "N", "N", "N", "Ga", "Ga", "Ga", "Ga", "Ga", "Ga", "N", "N", "N", "N", "N", "N", "Ga", "Ga", "Ga", "Ga", "Ga", "Ga", "N", "N", "N", "N", "N", "N", "Ga", "Ga", "Ga", "Ga", "Ga", "Ga", "N", "N", "N", "N", "N", "N", "Ga", "Ga", "Ga", "Ga", "Ga", "Ga", "Au", "Au", "Au", "Au", "Au", "Au", "Sn", "Sn", "Au", "Au", "Au", "Au", "Sn", "Sn", "Au", "Au", "Au", "Au", "Au", "Au", "Au", "Au", "Au", "Au", "Sn", "Sn", "Au", "Au", "Au", "Au", "Au", "Au"], "cartesian_positions_angstrom": [[-2.289, 3.211, -15.462], [-2.494, 0.458, -15.431], [-6.878, 2.507, -15.385], [-7.576, 5.239, -15.304], [-4.792, 4.348, -14.626], [-0.012, 1.628, -14.614], [-9.573, 5.098, -12.811], [-3.045, 0.157, -12.818], [-4.774, 2.342, -12.802], [-7.75, 2.832, -12.832], [-1.778, 2.933, -12.831], [-6.558, 0.061, -12.815], [-9.56, 5.499, -10.696], [-4.781, 2.739, -10.688], [-7.959, 2.775, -10.658], [-3.173, 0.01, -10.644], [-1.605, 2.773, -10.657], [-6.379, 0.014, -10.641], [0.001, 1.845, -10.114], [-4.777, 4.604, -10.1], [-1.6, 4.598, -10.029], [-3.174, 1.838, -10.027], [-7.954, 4.601, -10.031], [-6.386, 1.841, -10.026], [0.002, 1.838, -8.129], [-4.78, 4.598, -8.121], [-1.589, 4.606, -8.082], [-7.971, 4.606, -8.084], [-3.189, 1.845, -8.081], [-6.374, 1.845, -8.081], [-1.584, 2.759, -7.464], [-6.368, 5.52, -7.464], [-7.978, 2.76, -7.464], [-3.193, 5.521, -7.463], [-9.563, 0.01, -7.459], [-4.781, 2.77, -7.455], [-6.374, -0.0, -5.508], [-7.974, 2.761, -5.509], [-3.189, -0.001, -5.508], [-4.782, 2.764, -5.503], [0.001, 0.004, -5.506], [-1.59, 2.761, -5.509], [-7.97, 4.603, -4.872], [0.001, 1.842, -4.867], [-4.782, 4.604, -4.867], [-6.377, 1.842, -4.872], [-1.593, 4.603, -4.872], [-3.186, 1.842, -4.872], [-7.971, 4.602, -2.917], [0.0, 1.841, -2.917], [-4.783, 4.602, -2.917], [-6.377, 1.841, -2.917], [-1.594, 4.602, -2.917], [-3.188, 1.841, -2.917], [-6.377, 0.0, -2.277], [-7.971, 2.761, -2.277], [-3.188, 0.0, -2.277], [-4.783, 2.761, -2.277], [0.0, 0.0, -2.277], [-1.594, 2.761, -2.277], [-6.377, 0.0, -0.32], [-7.971, 2.761, -0.32], [-3.188, 0.0, -0.32], [-4.783, 2.761, -0.32], [0.0, 0.0, -0.32], [-1.594, 2.761, -0.32], [-7.971, 4.602, 0.32], [0.0, 1.841, 0.32], [-4.783, 4.602, 0.32], [-6.377, 1.841, 0.32], [-1.594, 4.602, 0.32], [-3.188, 1.841, 0.32], [-7.971, 4.602, 2.277], [0.0, 1.841, 2.277], [-4.783, 4.602, 2.277], [-6.377, 1.841, 2.277], [-1.594, 4.602, 2.277], [-3.188, 1.841, 2.277], [-6.377, 0.0, 2.917], [-7.971, 2.761, 2.917], [-3.188, 0.0, 2.917], [-4.783, 2.761, 2.917], [0.0, 0.0, 2.917], [-1.594, 2.761, 2.917], [-6.379, 0.001, 4.881], [-7.971, 2.761, 4.876], [-3.19, -0.001, 4.877], [-4.784, 2.759, 4.878], [0.0, 0.001, 4.881], [-1.596, 2.758, 4.878], [-7.971, 4.599, 5.503], [0.002, 1.845, 5.502], [-4.784, 4.6, 5.497], [-6.38, 1.844, 5.505], [-1.595, 4.6, 5.496], [-3.19, 1.839, 5.502], [-1.597, 4.595, 7.46], [-4.786, 4.597, 7.463], [-9.562, 1.849, 7.472], [-6.384, 1.849, 7.477], [-3.192, 1.834, 7.472], [-7.971, 4.598, 7.472], [-0.005, 0.004, 8.06], [-6.376, 0.005, 8.071], [-3.191, 5.51, 8.074], [-1.598, 2.758, 8.084], [-4.784, 2.761, 8.088], [-7.974, 2.764, 8.114], [-0.01, 0.013, 10.013], [-6.373, 0.013, 10.031], [-3.19, 5.488, 10.05], [-1.611, 2.749, 10.06], [-4.774, 2.757, 10.064], [-7.976, 2.776, 10.122], [-7.98, 4.642, 10.652], [-3.196, 1.808, 10.668], [-1.578, 4.592, 10.687], [-4.796, 4.597, 10.705], [-0.015, 1.834, 10.739], [-6.367, 1.842, 10.746], [-7.979, 0.116, 13.033], [-3.187, 1.01, 13.121], [-1.058, 4.652, 13.156], [-5.33, 4.705, 13.185], [-0.555, 1.888, 13.216], [-5.863, 1.927, 13.226], [-7.994, 3.264, 14.307], [-3.218, 3.449, 14.338], [-6.433, 0.121, 15.699], [-1.649, 0.203, 15.743], [-0.83, 2.924, 15.916], [-5.576, 2.867, 15.925], [-8.76, 0.866, 17.157], [-4.012, 0.847, 17.165], [-7.99, 3.655, 17.255], [-3.212, 3.657, 17.306], [-0.82, 4.424, 18.634], [-5.662, 4.374, 18.618], [-1.617, 1.627, 18.575], [-6.326, 1.596, 18.635], [-8.75, 2.395, 19.847], [-3.937, 2.485, 20.059], [-3.281, 5.234, 19.899], [-8.006, 5.165, 20.085], [-1.417, 3.097, 21.485], [-6.398, 3.266, 21.497], [-0.965, 0.333, 21.372], [-5.584, 0.546, 21.414], [-3.305, 1.347, 22.937], [-8.16, 1.266, 22.53], [-3.845, 4.087, 22.542], [-8.749, 4.111, 23.044]]}, "structure_relaxed_in_r2scan": {"lattice_angstrom": [[0.0, 5.523, 0.0], [-9.565, 0.0, 0.0], [-3.691, -1.946, 39.765]], "species": ["Au", "Au", "Au", "Au", "Au", "Au", "Sn", "Au", "Sn", "Au", "Au", "Au", "N", "N", "N", "N", "N", "N", "Ga", "Ga", "Ga", "Ga", "Ga", "Ga", "N", "N", "N", "N", "N", "N", "Ga", "Ga", "Ga", "Ga", "Ga", "Ga", "N", "N", "N", "N", "N", "N", "Ga", "Ga", "Ga", "Ga", "Ga", "Ga", "N", "N", "N", "N", "N", "N", "Ga", "Ga", "Ga", "Ga", "Ga", "Ga", "N", "N", "N", "N", "N", "N", "Ga", "Ga", "Ga", "Ga", "Ga", "Ga", "N", "N", "N", "N", "N", "N", "Ga", "Ga", "Ga", "Ga", "Ga", "Ga", "N", "N", "N", "N", "N", "N", "Ga", "Ga", "Ga", "Ga", "Ga", "Ga", "N", "N", "N", "N", "N", "N", "Ga", "Ga", "Ga", "Ga", "Ga", "Ga", "N", "N", "N", "N", "N", "N", "Ga", "Ga", "Ga", "Ga", "Ga", "Ga", "Au", "Au", "Au", "Au", "Au", "Au", "Sn", "Sn", "Au", "Au", "Au", "Au", "Sn", "Sn", "Au", "Au", "Au", "Au", "Au", "Au", "Au", "Au", "Au", "Au", "Sn", "Sn", "Au", "Au", "Au", "Au", "Au", "Au"], "cartesian_positions_angstrom": [[-2.316, 3.288, -15.436], [-2.479, 0.542, -15.412], [-6.86, 2.468, -15.288], [-7.638, 5.218, -15.202], [-4.787, 4.352, -14.574], [-0.044, 1.661, -14.547], [-9.574, 5.089, -12.823], [-2.988, 0.204, -12.81], [-4.773, 2.322, -12.822], [-7.746, 2.895, -12.797], [-1.875, 2.996, -12.819], [-6.585, 0.134, -12.781], [-9.561, 5.496, -10.709], [-4.784, 2.734, -10.708], [-7.962, 2.778, -10.641], [-3.171, 0.008, -10.636], [-1.613, 2.771, -10.648], [-6.38, 0.016, -10.621], [-0.006, 1.846, -10.127], [-4.776, 4.604, -10.115], [-1.603, 4.596, -10.029], [-3.177, 1.836, -10.028], [-7.957, 4.606, -10.026], [-6.388, 1.844, -10.024], [-0.0, 1.836, -8.131], [-4.781, 4.595, -8.123], [-1.589, 4.606, -8.076], [-7.974, 4.607, -8.074], [-3.193, 1.845, -8.074], [-6.375, 1.848, -8.073], [-1.586, 2.757, -7.469], [-6.367, 5.519, -7.468], [-7.982, 2.758, -7.467], [-3.195, 5.518, -7.468], [-9.565, 0.01, -7.459], [-4.782, 2.77, -7.455], [-6.374, -0.001, -5.506], [-7.974, 2.76, -5.506], [-3.19, -0.002, -5.506], [-4.783, 2.764, -5.498], [0.0, 0.004, -5.501], [-1.591, 2.76, -5.507], [-7.97, 4.603, -4.878], [-0.0, 1.843, -4.871], [-4.782, 4.604, -4.871], [-6.378, 1.841, -4.877], [-1.594, 4.602, -4.878], [-3.187, 1.841, -4.877], [-7.971, 4.602, -2.917], [0.0, 1.841, -2.917], [-4.783, 4.602, -2.917], [-6.377, 1.841, -2.917], [-1.594, 4.602, -2.917], [-3.188, 1.841, -2.917], [-6.377, 0.0, -2.277], [-7.971, 2.761, -2.277], [-3.188, 0.0, -2.277], [-4.783, 2.761, -2.277], [0.0, 0.0, -2.277], [-1.594, 2.761, -2.277], [-6.377, 0.0, -0.32], [-7.971, 2.761, -0.32], [-3.188, 0.0, -0.32], [-4.783, 2.761, -0.32], [0.0, 0.0, -0.32], [-1.594, 2.761, -0.32], [-7.971, 4.602, 0.32], [0.0, 1.841, 0.32], [-4.783, 4.602, 0.32], [-6.377, 1.841, 0.32], [-1.594, 4.602, 0.32], [-3.188, 1.841, 0.32], [-7.971, 4.602, 2.277], [0.0, 1.841, 2.277], [-4.783, 4.602, 2.277], [-6.377, 1.841, 2.277], [-1.594, 4.602, 2.277], [-3.188, 1.841, 2.277], [-6.377, 0.0, 2.917], [-7.971, 2.761, 2.917], [-3.188, 0.0, 2.917], [-4.783, 2.761, 2.917], [0.0, 0.0, 2.917], [-1.594, 2.761, 2.917], [-6.378, 0.001, 4.88], [-7.969, 2.76, 4.875], [-3.191, -0.003, 4.873], [-4.785, 2.757, 4.876], [0.003, -0.001, 4.879], [-1.595, 2.756, 4.876], [-7.968, 4.597, 5.508], [0.004, 1.843, 5.503], [-4.785, 4.598, 5.502], [-6.379, 1.842, 5.512], [-1.595, 4.6, 5.495], [-3.192, 1.837, 5.502], [-1.595, 4.596, 7.45], [-4.787, 4.593, 7.46], [-9.557, 1.848, 7.464], [-6.381, 1.844, 7.477], [-3.195, 1.829, 7.461], [-7.966, 4.593, 7.471], [-0.001, 0.0, 8.066], [-6.372, 0.001, 8.094], [-3.192, 5.506, 8.08], [-1.599, 2.754, 8.077], [-4.782, 2.757, 8.103], [-7.968, 2.759, 8.128], [-0.004, 0.012, 10.01], [-6.37, 0.011, 10.051], [-3.195, 5.485, 10.042], [-1.611, 2.751, 10.031], [-4.772, 2.756, 10.069], [-7.968, 2.771, 10.129], [-7.981, 4.638, 10.669], [-3.185, 1.809, 10.673], [-1.582, 4.592, 10.677], [-4.793, 4.594, 10.741], [-0.022, 1.839, 10.724], [-6.357, 1.841, 10.774], [-7.923, 0.025, 13.076], [-3.194, 0.922, 13.063], [-0.988, 4.53, 13.102], [-5.331, 4.618, 13.227], [-0.58, 1.761, 13.161], [-5.83, 1.861, 13.264], [-8.045, 3.098, 14.147], [-3.179, 3.375, 14.205], [-6.314, 0.156, 15.815], [-1.542, 0.171, 15.663], [-0.979, 2.907, 15.84], [-5.336, 2.921, 15.914], [-8.86, 0.751, 17.315], [-3.758, 0.865, 17.146], [-8.01, 3.513, 16.852], [-3.057, 3.653, 17.535], [-0.826, 4.517, 18.967], [-5.828, 4.22, 18.515], [-1.504, 1.73, 19.016], [-6.134, 1.44, 18.449], [-8.407, 2.645, 19.6], [-4.067, 2.649, 20.114], [-3.55, 5.417, 19.828], [-7.955, 5.405, 20.103], [-1.333, 2.881, 21.702], [-6.453, 3.427, 21.633], [-1.229, 0.108, 21.633], [-5.673, 0.716, 21.595], [-3.419, 1.508, 23.052], [-8.364, 1.435, 22.473], [-3.811, 4.227, 22.542], [-8.781, 4.243, 23.138]]}}], "notes_on_the_results": {"notes": ["in cell 2 the thin contact has sheared, changed its structure or lost its order, as most atoms in its middle have left its crystal's sites, and the interface energy includes what that gained"]}, "run_times": ["structure search with the learned potential PET-MAD, 3 runs (152 to 188 atoms): 563 to 736 s each on 16 vCPUs (AMD EPYC, Intel Xeon).", "r²SCAN relaxation in our DFT code, 3 runs (152 to 188 atoms): 325 to 879 s each on 16 vCPUs (AMD EPYC).", "r²SCAN single point in our DFT code (188 atoms): 632 s on 60 vCPUs (Intel Xeon).", "r²SCAN single point in our DFT code, 2 runs (152 to 180 atoms): 409 to 703 s each on 16 vCPUs (AMD EPYC, Intel Xeon)."]}